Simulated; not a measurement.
{"formula": "VBr2·2H2O", "space_group": "C2/m", "property": "lattice thermal conductivity", "of": {"temperature_K": 300}, "method": {"name": "harmonic phonons by finite displacements in r²SCAN+U+rVV10", "program": "Our DFT code for the forces and phonopy 4.13 for the interpolation, with our own scripts for the force constants and sums", "known_error": "In our tests of r²SCAN, 11 of 136 crystals with a measured structure had an imaginary mode, and in 7 crystals whose lowest mode was at 20i to 73i cm⁻¹, VASP's lay within 9 cm⁻¹ of it."}, "notes": ["The remaining notes are on the crystal's structure and ground state.", "In our tests on oxides, the gap in r²SCAN with a U missed measured ones by 0.5 eV on average, and was about as often too wide as too narrow.", "r²SCAN+U+rVV10 can choose the wrong magnetic order, or give one to a crystal that really has none."], "caution": "Some of these results are doubtful; see the notes after them.", "structure": {"cell": {"a": 7.553, "b": 8.934, "c": 3.749, "beta": 97.33}, "sites": [["V", "2a", 0, 0, 0], ["O", "4g", 0, 0.2363, 0], ["H", "8j", 0.0805, 0.3008, 0.1541], ["Br", "4i", 0.2497, 0, 0.5577]], "relaxed_in": "r²SCAN+U+rVV10 (U = 1 eV on V)", "starting_structure": "a calculated one from the Alexandria database"}, "values": {"conductivity_W_per_m_K": null}, "ground_state": {"method": "r²SCAN+U+rVV10", "program": "our DFT code", "energy_above_hull_meV_per_atom": 0, "magnetic_order": "antiferromagnetic"}, "notes_on_the_results": {"notes": ["No conductivity was calculated, since the Boltzmann equation needs every phonon to be real.", "There are imaginary modes at 2 of the 6 wavevectors that were calculated. The lowest calculated mode is 33i cm⁻¹ at Γ. It has 60% of its kinetic energy on Br and 39% on O. O moves furthest. So the crystal would distort at 0 K, unless zero-point motion prevents it. Heat can make such a structure stable, which harmonic phonons can't show."]}, "run_times": {"this_property": ["Our DFT code, r²SCAN+U+rVV10 single point, 76 runs (spin-polarised): from 11 s (18 atoms, 64 k-points) to 42 s (36 atoms, 32 k-points) on 16 vCPUs (Intel Xeon), summing to 28 min.", "Our DFT code, PBEsol+U single point (18 atoms, 36 k-points, spin-polarised): 11 s on 4 vCPUs (Intel Xeon).", "Our DFT code, PBEsol+U relaxation, 2 runs (18 atoms, spin-polarised): 15 s (36 k-points, 10 steps) and 19 s (175 k-points, 2 steps) on 16 vCPUs (Intel Xeon).", "Our DFT code, PBEsol+U single point with band energies, 3 runs (18 atoms, 175 k-points, spin-polarised): from 8 s (bands at 30 k-points) to 13 s (bands at 21 k-points) on 16 vCPUs (Intel Xeon), summing to 32 s.", "Our DFT code, PBEsol+U DFPT permittivity and Born charges with their ground state (18 atoms, 63 k-points, further k-points of its own for the field's response, spin-polarised): 23 s on 16 vCPUs (Intel Xeon).", "phonopy, phonon spectrum and thermal properties from given force constants (9 atoms): 4 s on 4 vCPUs (AMD EPYC).", "phonopy, phonon density of states from given force constants (9 atoms): 3 s on 4 vCPUs (AMD EPYC).", "Together these used 7.9 vCPU-hours."]}}